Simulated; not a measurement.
{"series": "Wet etching of Si(SiH₃)F₂–SiH₃, with 2 further water molecules", "what_changes": "the etchant", "about": "These values are gathered from the members' own records, and the series may have further members that aren't given here. A pair of members is compared in the methods that have both. The methods disagree on it if two put it in opposite orders, each by more than any stated margin, and it's otherwise too close to tell if one is within that margin. Signs are counted likewise. A percentage is null where the mean size is within the margin. Agreement between methods doesn't show that they're right.", "quantities": [{"quantity": "the free-energy barrier at 25 °C, in kJ/mol, as the largest rise from the separate reactants, their complex or an intermediate", "methods_and_checks": ["Each cluster is a free molecule, whose name gives the bond that breaks after a dash, or as atoms 1 and 2 of its SMILES, and one step's rate isn't a film's etch rate. The functionals' values are def2-TZVPD single points by PySCF 2.15.1, in SMD water unless another continuum is named, on B3LYP-D4's structures, which a learned potential proposed, and with B3LYP-D4's vibrations. Any CCSD(T) is Psi4 1.11's DLPNO, with MP2's correction to the basis limit and ωB97M-V's solvation. The separate reactants are the cluster alone, and the etchant with its waters, each at 1 mol/L but for water, which is pure. Every method's barrier is along the path whose top is the lowest found by ωB97M-V, though it may start from a minimum beside that path, and every method's highest free energy is on that same path, which needn't be the lowest by the other methods. These calculations missed their check against measurements. ωB97M-V's barriers are 13 kJ/mol (17%) off on average for molecules in water, and order 49 of 53 clearly different pairs rightly, but its differences are about as far off as the measured ones are large. Against films' etch rates it's 27 kJ/mol (30%) off for Si, Ge and their compounds, and 44 (54%) too low for metals' oxides. It orders only 24 of 35 clear pairs of films rightly, and wrongly makes nitride faster than silica in dilute HF, and Ge slower than Si in H₂O₂.", {"for": ["OH⁻"], "about": "Water's own path also runs in such a bath, so a barrier above water's doesn't mean that this etchant slows the step."}, {"for": ["H₂O₂, as an oxidant", "HO₂⁻, as an oxidant"], "about": "In our oxidations by peroxides, ωB97M-V is on average 14 kJ/mol (about 12% of the barrier) above CCSD(T) at 100 highest saddles whose O–O is over 1.7 Å, by up to 49, but on average level with it at 292 shorter ones. So a barrier with a long O–O is probably too high, and its choice between two mechanisms with unlike O–O lengths is unreliable."}, {"for": ["H₂O₂, as an oxidant", "HO₂⁻, as an oxidant"], "about": "The products' complex is the lowest oxidised form that was found, which may lie further steps beyond the last saddle."}], "members": [{"member": "water", "note": "Associative.", "ωB97M-V": 92.5, "PBE0-D3(BJ)": 92.3, "r²SCAN-D4": 85.4, "LC-ωPBE-D3(BJ)": 109.5, "CCSD(T)": 107.1, "ωB97M-V in C-PCM": 104.5}, {"member": "OH⁻", "note": "Associative.", "ωB97M-V": 40.2, "PBE0-D3(BJ)": 39.7, "r²SCAN-D4": 40.6, "LC-ωPBE-D3(BJ)": 54.5, "CCSD(T)": 40.7, "ωB97M-V in C-PCM": 40.5}, {"member": "HF", "note": "Associative.", "ωB97M-V": 89.2, "PBE0-D3(BJ)": 91.8, "r²SCAN-D4": 79.6, "LC-ωPBE-D3(BJ)": 105.3, "CCSD(T)": 105.2, "ωB97M-V in C-PCM": 107.9}, {"member": "F⁻", "note": "Associative.", "ωB97M-V": 58.0, "PBE0-D3(BJ)": 63.6, "r²SCAN-D4": 59.0, "LC-ωPBE-D3(BJ)": 77.5, "CCSD(T)": 62.6, "ωB97M-V in C-PCM": 53.2}, {"member": "HF₂⁻", "note": "Associative. Its record lists a doubt.", "ωB97M-V": 63.7, "PBE0-D3(BJ)": 73.7, "r²SCAN-D4": 62.2, "LC-ωPBE-D3(BJ)": 88.4, "CCSD(T)": 75.5, "ωB97M-V in C-PCM": 63.4}, {"member": "H₂O₂, as an oxidant", "note": "Oxidation in several steps.", "ωB97M-V": 76.7, "PBE0-D3(BJ)": 67.8, "r²SCAN-D4": 46.0, "LC-ωPBE-D3(BJ)": 85.1, "CCSD(T)": 88.3, "ωB97M-V in C-PCM": 88.4}, {"member": "HO₂⁻, as an oxidant", "note": "Oxidation in several steps.", "ωB97M-V": 27.7, "PBE0-D3(BJ)": 27.2, "r²SCAN-D4": 23.3, "LC-ωPBE-D3(BJ)": 40.6, "CCSD(T)": 28.5, "ωB97M-V in C-PCM": 30.1}], "agreement": {"margin": 4.0, "all methods": {"on_each_member's_sign": {"agree": 7, "disagree": 0}, "on_each_pair's_order": {"agree": 17, "disagree": 2, "too_close_to_tell": 2}}, "PBE0-D3(BJ) against ωB97M-V": {"on_each_member's_sign": {"agree": 7, "disagree": 0}, "on_each_pair's_order": {"agree": 19, "disagree": 1, "too_close_to_tell": 1}, "mean_difference": 1.16, "mean_absolute_difference_as_percent_of_the_mean_size": 6.3, "mean_absolute_difference_in_changes_between_members_as_percent_of_their_mean_size": 23.1}, "r²SCAN-D4 against ωB97M-V": {"on_each_member's_sign": {"agree": 7, "disagree": 0}, "on_each_pair's_order": {"agree": 17, "disagree": 2, "too_close_to_tell": 2}, "mean_difference": -7.41, "mean_absolute_difference_as_percent_of_the_mean_size": 12.2, "mean_absolute_difference_in_changes_between_members_as_percent_of_their_mean_size": 38.8}, "LC-ωPBE-D3(BJ) against ωB97M-V": {"on_each_member's_sign": {"agree": 7, "disagree": 0}, "on_each_pair's_order": {"agree": 19, "disagree": 0, "too_close_to_tell": 2}, "mean_difference": 16.1, "mean_absolute_difference_as_percent_of_the_mean_size": 25.2, "mean_absolute_difference_in_changes_between_members_as_percent_of_their_mean_size": 20.8}, "CCSD(T) against ωB97M-V": {"on_each_member's_sign": {"agree": 7, "disagree": 0}, "on_each_pair's_order": {"agree": 20, "disagree": 0, "too_close_to_tell": 1}, "mean_difference": 8.56, "mean_absolute_difference_as_percent_of_the_mean_size": 13.4, "mean_absolute_difference_in_changes_between_members_as_percent_of_their_mean_size": 26.1}, "ωB97M-V in C-PCM against ωB97M-V": {"on_each_member's_sign": {"agree": 7, "disagree": 0}, "on_each_pair's_order": {"agree": 20, "disagree": 0, "too_close_to_tell": 1}, "mean_difference": 5.71, "mean_absolute_difference_as_percent_of_the_mean_size": 11.2, "mean_absolute_difference_in_changes_between_members_as_percent_of_their_mean_size": 34.2}}}, {"quantity": "the path's highest free energy above the separate reactants at 25 °C, in kJ/mol", "methods_and_checks": ["Each cluster is a free molecule, whose name gives the bond that breaks after a dash, or as atoms 1 and 2 of its SMILES, and one step's rate isn't a film's etch rate. The functionals' values are def2-TZVPD single points by PySCF 2.15.1, in SMD water unless another continuum is named, on B3LYP-D4's structures, which a learned potential proposed, and with B3LYP-D4's vibrations. Any CCSD(T) is Psi4 1.11's DLPNO, with MP2's correction to the basis limit and ωB97M-V's solvation. The separate reactants are the cluster alone, and the etchant with its waters, each at 1 mol/L but for water, which is pure. Every method's barrier is along the path whose top is the lowest found by ωB97M-V, though it may start from a minimum beside that path, and every method's highest free energy is on that same path, which needn't be the lowest by the other methods. These calculations missed their check against measurements. ωB97M-V's barriers are 13 kJ/mol (17%) off on average for molecules in water, and order 49 of 53 clearly different pairs rightly, but its differences are about as far off as the measured ones are large. Against films' etch rates it's 27 kJ/mol (30%) off for Si, Ge and their compounds, and 44 (54%) too low for metals' oxides. It orders only 24 of 35 clear pairs of films rightly, and wrongly makes nitride faster than silica in dilute HF, and Ge slower than Si in H₂O₂.", {"for": ["OH⁻"], "about": "Water's own path also runs in such a bath, so a barrier above water's doesn't mean that this etchant slows the step."}, {"for": ["H₂O₂, as an oxidant", "HO₂⁻, as an oxidant"], "about": "In our oxidations by peroxides, ωB97M-V is on average 14 kJ/mol (about 12% of the barrier) above CCSD(T) at 100 highest saddles whose O–O is over 1.7 Å, by up to 49, but on average level with it at 292 shorter ones. So a barrier with a long O–O is probably too high, and its choice between two mechanisms with unlike O–O lengths is unreliable."}, {"for": ["H₂O₂, as an oxidant", "HO₂⁻, as an oxidant"], "about": "The products' complex is the lowest oxidised form that was found, which may lie further steps beyond the last saddle."}], "members": [{"member": "water", "ωB97M-V": 92.5, "PBE0-D3(BJ)": 92.3, "r²SCAN-D4": 85.4, "LC-ωPBE-D3(BJ)": 109.5, "CCSD(T)": 107.1, "ωB97M-V in C-PCM": 104.5}, {"member": "OH⁻", "ωB97M-V": 35.2, "PBE0-D3(BJ)": 38.0, "r²SCAN-D4": 33.4, "LC-ωPBE-D3(BJ)": 38.2, "CCSD(T)": 37.0, "ωB97M-V in C-PCM": 40.5}, {"member": "HF", "ωB97M-V": 89.2, "PBE0-D3(BJ)": 91.8, "r²SCAN-D4": 79.6, "LC-ωPBE-D3(BJ)": 105.3, "CCSD(T)": 105.2, "ωB97M-V in C-PCM": 107.9}, {"member": "F⁻", "ωB97M-V": 29.1, "PBE0-D3(BJ)": 43.8, "r²SCAN-D4": 32.4, "LC-ωPBE-D3(BJ)": 57.7, "CCSD(T)": 39.7, "ωB97M-V in C-PCM": 23.5}, {"member": "HF₂⁻", "ωB97M-V": 63.7, "PBE0-D3(BJ)": 73.7, "r²SCAN-D4": 62.2, "LC-ωPBE-D3(BJ)": 88.4, "CCSD(T)": 75.5, "ωB97M-V in C-PCM": 63.4}, {"member": "H₂O₂, as an oxidant", "ωB97M-V": 76.7, "PBE0-D3(BJ)": 67.8, "r²SCAN-D4": 46.0, "LC-ωPBE-D3(BJ)": 85.1, "CCSD(T)": 88.3, "ωB97M-V in C-PCM": 88.4}, {"member": "HO₂⁻, as an oxidant", "ωB97M-V": 21.6, "PBE0-D3(BJ)": 27.2, "r²SCAN-D4": 23.3, "LC-ωPBE-D3(BJ)": 28.3, "CCSD(T)": 28.5, "ωB97M-V in C-PCM": 21.9}], "agreement": {"margin": 4.0, "all methods": {"on_each_member's_sign": {"agree": 7, "disagree": 0}, "on_each_pair's_order": {"agree": 17, "disagree": 2, "too_close_to_tell": 2}}, "PBE0-D3(BJ) against ωB97M-V": {"on_each_member's_sign": {"agree": 7, "disagree": 0}, "on_each_pair's_order": {"agree": 18, "disagree": 2, "too_close_to_tell": 1}, "mean_difference": 3.8, "mean_absolute_difference_as_percent_of_the_mean_size": 11.0, "mean_absolute_difference_in_changes_between_members_as_percent_of_their_mean_size": 25.2}, "r²SCAN-D4 against ωB97M-V": {"on_each_member's_sign": {"agree": 7, "disagree": 0}, "on_each_pair's_order": {"agree": 18, "disagree": 1, "too_close_to_tell": 2}, "mean_difference": -6.53, "mean_absolute_difference_as_percent_of_the_mean_size": 13.7, "mean_absolute_difference_in_changes_between_members_as_percent_of_their_mean_size": 34.8}, "LC-ωPBE-D3(BJ) against ωB97M-V": {"on_each_member's_sign": {"agree": 7, "disagree": 0}, "on_each_pair's_order": {"agree": 18, "disagree": 1, "too_close_to_tell": 2}, "mean_difference": 14.9, "mean_absolute_difference_as_percent_of_the_mean_size": 25.6, "mean_absolute_difference_in_changes_between_members_as_percent_of_their_mean_size": 32.4}, "CCSD(T) against ωB97M-V": {"on_each_member's_sign": {"agree": 7, "disagree": 0}, "on_each_pair's_order": {"agree": 19, "disagree": 0, "too_close_to_tell": 2}, "mean_difference": 10.5, "mean_absolute_difference_as_percent_of_the_mean_size": 18.0, "mean_absolute_difference_in_changes_between_members_as_percent_of_their_mean_size": 15.8}, "ωB97M-V in C-PCM against ωB97M-V": {"on_each_member's_sign": {"agree": 7, "disagree": 0}, "on_each_pair's_order": {"agree": 19, "disagree": 0, "too_close_to_tell": 2}, "mean_difference": 6.01, "mean_absolute_difference_as_percent_of_the_mean_size": 13.2, "mean_absolute_difference_in_changes_between_members_as_percent_of_their_mean_size": 29.1}}}, {"quantity": "the free energy of the whole reaction with the neutral reagent, between separate molecules with no explicit water at 25 °C, in kJ/mol", "methods_and_checks": ["Each cluster is a free molecule, whose name gives the bond that breaks after a dash, or as atoms 1 and 2 of its SMILES, and one step's rate isn't a film's etch rate. The functionals' values are def2-TZVPD single points by PySCF 2.15.1, in SMD water unless another continuum is named, on B3LYP-D4's structures, which a learned potential proposed, and with B3LYP-D4's vibrations. Any CCSD(T) is Psi4 1.11's DLPNO, with MP2's correction to the basis limit and ωB97M-V's solvation. The separate reactants are the cluster alone, and the etchant with its waters, each at 1 mol/L but for water, which is pure.", "Against eight measured equilibria, ωB97M-V's net reactions are 28 kJ/mol (109%) too favourable for the four in which HF replaces a borate's OH, and 6 (47%) off on average for the rest.", {"for": ["HF"], "about": "Against the NBS tables (Wagman et al., J. Phys. Chem. Ref. Data 11, Suppl. 2, 1982), ωB97M-V in SMD hydrates a lone HF 14 kJ/mol (43%) too weakly, and a water 4 kJ/mol (16%) too strongly, which by itself makes the side with HF too high."}], "members": [{"member": "water", "ωB97M-V": -133.8, "PBE0-D3(BJ)": -112.8, "r²SCAN-D4": -127.5, "LC-ωPBE-D3(BJ)": -120.1, "CCSD(T)": -129.5, "ωB97M-V in C-PCM": -138.4}, {"member": "HF", "ωB97M-V": -158.3, "PBE0-D3(BJ)": -135.7, "r²SCAN-D4": -154.2, "LC-ωPBE-D3(BJ)": -142.3, "CCSD(T)": -155.2, "ωB97M-V in C-PCM": -159.9}, {"member": "H₂O₂, as an oxidant", "ωB97M-V": -549.8, "PBE0-D3(BJ)": -523.6, "r²SCAN-D4": -539.0, "LC-ωPBE-D3(BJ)": -538.9, "CCSD(T)": -560.7, "ωB97M-V in C-PCM": -552.3}], "agreement": {"margin": 4.0, "all methods": {"on_each_member's_sign": {"agree": 3, "disagree": 0}, "on_each_pair's_order": {"agree": 3, "disagree": 0}}, "PBE0-D3(BJ) against ωB97M-V": {"on_each_member's_sign": {"agree": 3, "disagree": 0}, "on_each_pair's_order": {"agree": 3, "disagree": 0}, "mean_difference": 23.3, "mean_absolute_difference_as_percent_of_the_mean_size": 8.3, "mean_absolute_difference_in_changes_between_members_as_percent_of_their_mean_size": 1.2}, "r²SCAN-D4 against ωB97M-V": {"on_each_member's_sign": {"agree": 3, "disagree": 0}, "on_each_pair's_order": {"agree": 3, "disagree": 0}, "mean_difference": 7.07, "mean_absolute_difference_as_percent_of_the_mean_size": 2.5, "mean_absolute_difference_in_changes_between_members_as_percent_of_their_mean_size": 1.6}, "LC-ωPBE-D3(BJ) against ωB97M-V": {"on_each_member's_sign": {"agree": 3, "disagree": 0}, "on_each_pair's_order": {"agree": 3, "disagree": 0}, "mean_difference": 13.5, "mean_absolute_difference_as_percent_of_the_mean_size": 4.8, "mean_absolute_difference_in_changes_between_members_as_percent_of_their_mean_size": 1.2}, "CCSD(T) against ωB97M-V": {"on_each_member's_sign": {"agree": 3, "disagree": 0}, "on_each_pair's_order": {"agree": 3, "disagree": 0}, "mean_difference": -1.17, "mean_absolute_difference_as_percent_of_the_mean_size": 2.2, "mean_absolute_difference_in_changes_between_members_as_percent_of_their_mean_size": 3.7}, "ωB97M-V in C-PCM against ωB97M-V": {"on_each_member's_sign": {"agree": 3, "disagree": 0}, "on_each_pair's_order": {"agree": 3, "disagree": 0}, "mean_difference": -2.9, "mean_absolute_difference_as_percent_of_the_mean_size": 1.0, "mean_absolute_difference_in_changes_between_members_as_percent_of_their_mean_size": 0.7}}}]}